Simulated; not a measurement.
{"formula": "La6SiSb2Te3", "space_group": "C2/m", "property": "electric field gradients and quadrupole couplings", "method": {"name": "r²SCAN+rVV10", "program": "dft", "known_error": "In our tests on 74 crystals, 83 quadrupole couplings of various elements lay typically 10% from the measured ones, and within 25% four times in five, though small ones can be far off."}, "notes": ["The gradients are for atoms at rest. Vzz is the tensor's principal value of largest size. A coupling is the size of eQVzz/h, for the isotope's tabulated quadrupole moment Q (Stone, IAEA, INDC(NDS)-0833, 2021). A site's number counts its element's sites in the structure's order.", "Spin–orbit coupling is left out, which can move the gradients at and beside Sb and Te. In our tests it moved some heavy elements' by next to nothing, and Bi's in Bi₂Se₃ by over half."], "caution": "Some of these results are doubtful; see the notes after them.", "structure": {"cell": {"a": 19.926, "b": 4.551, "c": 9.17, "beta": 103.49}, "sites": [["La", "4i", 0.1573, 0, 0.0829], ["La", "4i", 0.1677, 0, 0.579], ["La", "4i", 0.4996, 0, 0.7715], ["Si", "2a", 0, 0, 0], ["Sb", "4i", 0.3335, 0, 0.6661], ["Te", "2c", 0, 0, 0.5], ["Te", "4i", 0.3305, 0, 0.1656]], "relaxed_in": "r²SCAN+rVV10", "starting_structure": "a calculated one from the Alexandria database"}, "values": {"sites": {"La1": {"Vzz_1e21_V_per_m2": -1.52, "asymmetry": 0.35, "isotope": "139La", "quadrupole_coupling_size_MHz": 7.59, "highest_NQR_line_MHz": 1.61}, "La2": {"Vzz_1e21_V_per_m2": null}, "La3": {"Vzz_1e21_V_per_m2": 1.47, "asymmetry": 0.57, "isotope": "139La", "quadrupole_coupling_size_MHz": 7.34, "highest_NQR_line_MHz": 1.52}, "Si": {"Vzz_1e21_V_per_m2": 0.38, "asymmetry": 0.01}, "Sb": {"Vzz_1e21_V_per_m2": 1.76, "asymmetry": 0.17, "Vzz_axis": "at 55° to its shortest bond (to La)", "isotope": "121Sb", "quadrupole_coupling_size_MHz": 23.2, "highest_NQR_line_MHz": 6.9}, "Te1": {"Vzz_1e21_V_per_m2": -2.75, "asymmetry": 0.09}, "Te2": {"Vzz_1e21_V_per_m2": -1.51, "asymmetry": 0.72}}}, "ground_state": {"method": "r²SCAN+rVV10", "program": "dft", "energy_above_hull_meV_per_atom": 7, "magnetic_order": "none"}, "notes_on_the_results": {"notes": ["In 10²¹ V/m², Vzz comes out as −0.14 (asymmetry 0.40) at La2. That isn't given as a value, since it changes much with the k-points.", "By Löwdin's projections, Sb's p orbital along the axis of Vzz holds 1.31 electrons, and the two across it 1.29 each on average. These counts move charge from anions to cations, so they compare only between sites with like neighbours, and to about 0.03 electron. In our tests an imbalance of under 0.2 electron followed the gradient poorly.", "At La1, La3, Si, Te1 and Te2, a coarser mesh of k-points may change the gradient by up to a quarter, or by 0.04 × 10²¹ V/m² where it is small."]}, "run_times": {"this_property": ["r²SCAN+rVV10 single point with electric field gradients, 2 runs (12 atoms): 21 s (240 k-points) and 29 s (525 k-points) on 16 vCPUs (AMD EPYC).", "r²SCAN+rVV10 single point (12 atoms, 240 k-points): 30 s on 16 vCPUs (AMD EPYC).", "Together these used 21 vCPU-minutes."]}}